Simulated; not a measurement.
{"formula": "Eu2ZnGe2OS6", "space_group": "P-42_1m", "property": "relaxed structure and ground state", "method": {"name": "AM05", "program": "VASP 6.6.1", "in_general": "The crystal is relaxed with density functional theory in VASP, a plane-wave PAW code, using AM05, a GGA functional, with spin. DFT starts from a learned potential's guess (PET-MAD or PET-OMat) where that lies near the starting structure, and from the starting structure too where the guess goes far. A few collinear magnetic orders are tried wherever a moment survives, and the relaxation keeps the starting symmetry unless such an order lowers it. All this is at 0 K, for perfectly ordered crystals, without zero-point energy, spin–orbit coupling, a Hubbard U or long-range dispersion forces. VASP gives the energies, forces and stresses, and our own optimiser moves the atoms and the cell, with the stress corrected for the finite cutoff.", "caveats": ["The ground state's runs didn't search the filling of the open d or f shell, so a state of lower energy, perhaps with a gap, may have been missed."]}, "notes": ["Eu's 4f electrons are in the valence. Functionals often place such levels poorly, and we haven't tested AM05 on them."], "structure": {"cell": {"a": 9.305, "c": 6.071}, "sites": [["Eu", "4e", 0.844, 0.656, -0.0001], ["Ge", "4e", 0.8714, 0.3714, 0.5793], ["Zn", "2b", 0.5, 0.5, 0.5], ["S", "8f", 0.6721, 0.4364, 0.755], ["S", "4e", 0.8658, 0.3658, 0.2211], ["O", "2c", 0, 0.5, 0.7065]], "relaxed_in": "AM05", "starting_structure": "a measured one from the Crystallography Open Database", "before_relaxation": {"space_group": "P-42_1m", "cell": {"a": 9.384, "c": 6.151}, "sites": [["Eu", "4e", 0.8422, 0.6578, 0.002], ["Ge", "4e", 0.8729, 0.3729, 0.5793], ["Zn", "2b", 0.5, 0.5, 0.5], ["S", "8f", 0.6759, 0.4372, 0.7482], ["S", "4e", 0.8651, 0.3651, 0.2311], ["O", "2c", 0, 0.5, 0.6976]]}}, "values": {"volume_Å3_per_atom": 21.9, "density_g_per_cm3": 4.57, "band_gap_eV": 0.0, "magnetic_order": "antiferromagnetic", "net_spin_moment_μB_per_formula_unit": 0.0, "largest_atomic_spin_moment_μB": 6.69}, "measured": ["The calculation began from the structure of COD 7249574 (Wang et al., CrystEngComm, 2024, doi:10.1039/D4CE01051E)."], "notes_on_the_results": {"notes": ["Relaxed Eu₂ZnGe₂OS₆: space group P-42_1m, 24 atoms in the primitive cell, 21.90 Å³ per atom, 4.57 g/cm³", "Neighbours: Eu has 1 O at 2.72 Å and 7 S at 2.99 to 3.07 Å. Ge has 1 O at 1.86 Å and 3 S (1 at 2.18 and 2 at 2.22 Å) [GeOS₃ tetrahedron, angles 99 to 118°]. Zn has 4 S at 2.30 Å [ZnS₄ tetrahedron, angles 96 to 117°]. S1 has 1 Ge at 2.22 Å, 1 Zn at 2.30 Å (Ge–S–Zn 109°) and 2 Eu at 2.99 and 3.01 Å. S2 has 1 Ge at 2.18 Å and 3 Eu (2 at 3.02 and 1 at 3.07 Å). O has 2 Ge at 1.86 Å (131° apart) and 2 Eu at 2.72 Å. The shortest Ge–Ge distance is 3.38 Å, Eu–Ge 3.69 Å and Ge–Zn 3.69 Å.", "Elemental O couldn't be calculated in AM05, so there is no formation energy.", "Elemental S couldn't be calculated in AM05, so there is no formation energy.", "Magnetism: undecided, since the lowest states are too close to rank with confidence. One has a net moment of 14.0 μB per formula unit, and the results here are for another, which is antiferromagnetic, with no net moment. Spins are parallel out to 4.10 Å, and opposed in all of the Eu–Eu pairs at 4.97 Å and in none at 6.07 Å. The spins form (100) layers 1.8 to 2.9 Å apart, two up and two down. The moments within atomic spheres, whose radii are about 0.4 of each atom's shortest bond and so grow with it, are Eu ±6.69 μB.", "No state is clearly lower than this one, of those found from five collinear starts. On the structure relaxed from parallel spins, rougher runs with fewer k-points give the states these energies in meV per Eu, by the share of Eu–Eu pairs that are opposed: none at 4.10 Å, none at 4.97 Å and all at 6.07 Å, −3.0; none at 4.10 Å, all at 4.97 Å and all at 6.07 Å, −2.5; this order (none at 4.10 Å, all at 4.97 Å and none at 6.07 Å), −2.1; all at 4.10 Å, half at 4.97 Å and none at 6.07 Å, −1.5; parallel, 0. With the full k-points, and relaxed only where that promised a gain, this state lies 2.2 meV per Eu below parallel spins. Relaxing this order promised next to no gain, so its structure is the one to which the parallel start relaxed.", "Band gap (AM05): none, or under 0.05 eV, as the valence and conduction bands touch or nearly do. The density of states at the Fermi level, averaged over about 0.1 eV, is 0.17 per eV per atom."]}, "run_times": {"this_calculation": ["The learned potential PET-OMat, first guess at the structure, which DFT may not use (24 atoms): 8 s on 4 vCPUs (Intel Xeon).", "VASP, AM05 single point, 11 runs (spin-polarised): from 2.2 min (24 atoms, 8 k-points, light settings) to 27 min (48 atoms, 54 k-points) on 32 vCPUs, summing to 2.0 h.", "The learned potential PET-OMat, finite-difference Hessian to precondition DFT's relaxation (24 atoms): 8 s on 4 vCPUs (Intel Xeon).", "VASP, AM05 relaxation (24 atoms, 54 k-points, spin-polarised, 4 steps): 13 min on 32 vCPUs (Intel Xeon).", "VASP, AM05 single point with band energies (24 atoms, 108 k-points, bands at 83 k-points, spin-polarised): 38 min on 32 vCPUs (Intel Xeon).", "Together these used 91 vCPU-hours."]}}